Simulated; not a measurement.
{"formula": "Cs3KZn2H8", "space_group": "P-3m1", "property": "orbital make-up of the electronic states", "method": {"name": "r²SCAN, with Löwdin's projections of the states", "program": "our DFT code", "known_error": "In our tests on 61 crystals, our DFT code and VASP agreed within 0.05 eV on a centre and 1 point on a share nine times in ten, but another choice of orbitals often changes a share by 10 to 60% of itself, and typically moves a centre by 0.1 eV, or by 0.3 for an early metal's d and 0.7 for a metal's p."}, "notes": ["Our DFT code projects the states on free atoms' orbitals, made orthogonal by Löwdin's method, and our own script averages over energy, so counts and shares are approximate.", "A shell's centre is the mean energy of the middle 80% of its filled states, over all its element's atoms, and its marks are the means around their 10% and 90% points. Its count includes its share of the bonds, so a formally empty shell has one too.", "In our tests against measurement (in arXiv:1505.05245 and arXiv:2007.11150), r²SCAN put the d states of Zn and Cd 1.6 to 3.2 eV too high.", "The shares of the highest filled and the lowest empty state are means over any states that are degenerate with them. Those within 0.3 eV can differ, since a flatter band nearby can outweigh that state.", "The empty d shell of Cs isn't projected on, so the other atoms' shares take in part of that weight.", "These states are calculated without spin–orbit coupling, which would split Cs 5p.", "The remaining notes are on the crystal's structure and ground state.", "The gap in r²SCAN is typically 20 to 30% too narrow, by our tests."], "caution": "Some of these results are doubtful; see the notes after them.", "values": {"filled_shells": {"Cs 5p": {"electrons_per_atom": 6.0, "centre_eV": -7.67, "lower_mark_eV": -8.0, "upper_mark_eV": -7.4}, "K 3p": {"electrons_per_atom": 6.0, "centre_eV": -13.02, "lower_mark_eV": -13.0, "upper_mark_eV": -13.0}, "Zn 3d": {"electrons_per_atom": 10.0, "centre_eV": -4.86, "lower_mark_eV": -5.1, "upper_mark_eV": -4.1}, "H 1s": {"electrons_per_atom": 1.6, "centre_eV": -1.27, "lower_mark_eV": -4.6, "upper_mark_eV": -0.3}}, "shares_within_0.3_eV_of_the_valence_band_top_percent": {"H 1s": 84, "Zn 3d": 7, "the rest": 9}, "shares_within_0.3_eV_of_the_conduction_band_bottom_percent": {"H 1s": 2, "the rest": 98}, "shares_of_the_highest_filled_state_percent": {"H 1s": 86, "Zn 3d": 7, "the rest": 7}, "shares_of_the_lowest_empty_state_percent": {"the rest": 100}}, "structure": {"cell": {"a": 6.314, "c": 8.366}, "sites": [["Cs", "1a", 0, 0, 0], ["Cs", "2d", "1/3", "2/3", 0.3089], ["K", "1b", 0, 0, 0.5], ["Zn", "2d", "1/3", "2/3", 0.7586], ["H", "2d", "1/3", "2/3", 0.9519], ["H", "6i", 0.192, 0.808, 0.6863]], "relaxed_in": "r²SCAN", "starting_structure": "a calculated one from the Alexandria database"}, "ground_state": {"method": "r²SCAN", "program": "our DFT code", "energy_above_hull_meV_per_atom": 21, "magnetic_order": "none"}, "notes_on_the_results": {"notes": ["Energies are from the valence-band top, and states are counted down to −12 eV, or −17 for Cs 5p, K 3p and Zn 3d. A shell may have gaps between its marks, so its centre is a mean and needn't be a level. Weight in a distant band can pull a mark far out, and the centre too.", "The highest energy at which Cs 5p holds most of the states is −7.39 eV, and the next band begins 2.30 eV above that. The highest energy at which K 3p holds most of the states is −12.99 eV, and the next band begins 4.90 eV above that.", "The rest of the states lies in shells that aren't named, such as most elements' outer s, or in no orbital, as between the atoms. At the conduction-band bottom it is so large that the named shells are a poor description. Most metals' empty p shells aren't projected on, so their neighbours' counts and shares take in part of that weight."]}, "run_times": {"this_property": ["Our DFT code, r²SCAN single point with density of states (14 atoms, 75 k-points, 700-point k-mesh for the density of states): 10 s on 16 vCPUs (Intel Xeon)."]}}